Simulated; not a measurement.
{"material": "amorphous SiO₂/largely crystalline HfO₂ with an oxide layer of 75% Ti and 25% Sn", "family": "dipole layers between amorphous silica and largely crystalline hafnia", "design": {"dopant": "Sn", "codopant": "Ti", "share": 75}, "added_cations_1e14_per_cm2": {"Sn": 1.81, "Ti": 5.44}, "method": "Learned potentials made this structure. NEP89 quenched the two films, and PET-MAD relaxed them, and then, with every mass set to 25 u, melted the middle of the stack at 5000 K, held it at 3200 K for 4.5 ps, cooled it to 1400 K in 9 ps and then to 100 K, and relaxed it. r²SCAN at 500 eV (PAW, Γ point, dipole correction) then relaxed it for up to 12 steps, towards 0.12 eV/Å. Atoms tagged 0 stayed where the potentials put them, and those tagged 2 moved as one body. The undoped stacks' and crystalline oxides' values were calculated beforehand in the DFT code, with the same PAW files. A threshold shift is the vacuum step of a blank, which is the same stack with a layer of HfO₂, less this stack's.", "check_against_measurements": "This method missed its check: for six elements, differences between mean shifts were 0.32 V off, where 0.25 was allowed and predicting no change gives 0.44. That supports a large change's direction, and not its size. The other quantities are unchecked. No measured shift was compared for Sn. Measured with Ti alone, in other stacks: about +0.25 V for 1 nm of its oxide (Maeng et al., Applied Physics Letters 96, 082905, 2010).", "limits": "There is no silicon channel, gate metal or fixed charge, and the layer was put at the interface by hand. The potentials have no explicit long-range electrostatics. PET-MAD's energies favour large dipoles more than r²SCAN's do, so it probably exaggerates differences between layers. The slab's free faces can set its gap. The melt's height is fixed by an assumed volume for each oxide, which the added thickness mostly repeats.", "note": "This is one small glass. Its step scatters from glass to glass by 0.6 to 1.2 V, depending on the layer, so only the mean of many is a prediction. A state's shares are as the DFT code divides it among the atoms, and another division would give other shares.", "zero_of_the_shifts": "The blank only adds HfO₂ to HfO₂, which should shift nothing, yet its vacuum step lies 0.26 ± 0.05 V from that of the stack with no layer, for an unknown cause. So the zero of these shifts is unsure by about that much, and those from the blank were mostly more negative than the measured ones. This layer's mean shift is negative from the blank and positive from the stack with no layer, so the calculation doesn't show which way it moves a threshold.", "threshold_shift_of_all_cells_V": {"mean": -0.15, "standard_error": 0.065, "cells": 123, "mean_from_the_stack_with_no_layer": 0.126}, "r2SCAN": {"vacuum_step_hafnia_less_silica_eV": -0.692, "slab_gap_eV": 2.702, "highest_filled_state_shares": {"O": 0.95, "Si": 0.0, "Hf": 0.05, "Ti": 0.0, "Sn": 0.0}, "lowest_empty_state_shares": {"O": 0.24, "Si": 0.01, "Hf": 0.0, "Ti": 0.73, "Sn": 0.02}, "threshold_shift_V": -0.948, "largest_force_left_eV_per_angstrom": 0.079, "dopants": {"Sn": {"effective_coordination_number": 4.42, "oxygen_bond_angstrom": 1.991, "share_of_its_oxygens_on_Si": 0.33, "share_of_its_oxygens_on_Hf": 0.44}, "Ti": {"effective_coordination_number": 3.88, "oxygen_bond_angstrom": 1.854, "share_of_its_oxygens_on_Si": 0.22, "share_of_its_oxygens_on_Hf": 0.61}}, "Si_O_Si_bridges": 43, "oxygens_on_one_Si": 10, "O_O_bonds": 0}, "HSE06_on_that_structure": {"vacuum_step_hafnia_less_silica_eV": -0.737, "slab_gap_eV": 3.907}, "structure_from_the_learned_potentials": {"cell_angstrom": [10.5, 10.5, 29.0], "elements": "O O Si O Si O Si O O O O Si O Si O O Si O O O O O O Si O O O O Si O O O Si Si Si O O Si O O Si O Si O O Si Si O O Si O Si Si O Si Si O O O O O O O O O O O Si O O Si Si O O Hf Hf O O O Hf Hf O O O O Hf Hf O Hf O Hf Hf O O O O O O O Hf Hf O O O O O O O O O Hf Hf O O O Hf Hf O O Hf O Hf O O O O Hf O Hf Hf O Hf Hf O O O O O Hf O Hf O O O O O O O Ti O O O Ti Ti O Ti O Sn O O O Sn O O O Ti O Ti", "tags": "000011001110110101010000001100001000010110110011101011110100011001001010111221221112122122212111212211112111122112121222212221112221122212121221111111111111111111111111", "positions_angstrom": [[2.664, 7.051, 7.584], [5.564, 3.476, 8.056], [6.219, 0.589, 7.086], [2.446, 10.055, 8.996], [10.215, 9.807, 14.224], [5.868, 0.658, 10.338], [6.163, 3.412, 6.555], [1.375, 8.033, 5.551], [1.046, 6.276, 13.738], [7.169, 6.923, 10.405], [2.525, 7.18, 19.265], [8.824, 4.387, 7.373], [2.835, 9.851, 17.472], [5.132, 0.193, 11.705], [7.292, 1.156, 8.198], [0.869, 5.589, 11.098], [5.41, 6.345, 6.062], [3.981, 7.108, 9.953], [6.736, 7.254, 5.752], [0.256, 10.15, 10.276], [0.376, 8.959, 7.803], [8.032, 5.595, 8.053], [9.531, 3.603, 8.613], [0.558, 3.048, 8.635], [3.46, 4.846, 8.634], [6.916, 9.828, 6.351], [5.32, 3.541, 16.233], [10.314, 3.44, 16.208], [0.179, 8.973, 6.204], [4.008, 6.889, 5.368], [3.392, 2.081, 8.656], [5.607, 4.732, 5.738], [1.012, 4.012, 11.475], [7.649, 8.38, 6.543], [3.836, 6.4, 8.511], [9.908, 4.815, 6.233], [5.872, 1.86, 6.089], [9.578, 9.66, 11.266], [5.21, 6.528, 7.66], [1.367, 7.843, 9.893], [3.904, 2.931, 11.93], [7.77, 8.082, 8.153], [3.929, 7.699, 11.453], [9.638, 6.637, 9.498], [9.162, 8.438, 5.906], [3.307, 0.58, 8.033], [8.103, 6.818, 9.075], [9.031, 8.786, 14.77], [2.417, 3.591, 12.161], [0.934, 4.253, 6.127], [9.612, 10.322, 12.756], [4.21, 3.451, 8.919], [7.396, 0.946, 9.882], [3.269, 7.52, 14.667], [1.091, 9.268, 9.201], [1.951, 7.606, 13.729], [0.987, 2.714, 5.506], [4.54, 3.463, 10.53], [1.383, 4.032, 7.656], [1.86, 5.415, 5.494], [4.829, 0.07, 7.782], [1.036, 3.071, 10.148], [7.966, 2.242, 10.72], [2.594, 0.757, 6.578], [7.766, 3.491, 6.574], [4.617, 5.349, 18.098], [0.278, 0.039, 5.698], [2.464, 6.873, 5.964], [2.281, 4.133, 15.414], [0.528, 1.597, 7.887], [0.22, 6.984, 10.619], [1.073, 1.298, 6.357], [6.842, 7.8, 13.553], [4.85, 1.342, 17.878], [8.446, 5.096, 19.552], [2.42, 8.665, 23.212], [0.949, 8.668, 21.818], [3.78, 1.095, 15.439], [8.92, 8.676, 21.611], [2.422, 1.663, 23.211], [3.787, 8.811, 19.446], [4.867, 10.436, 20.068], [10.081, 6.933, 20.014], [1.274, 10.416, 23.632], [10.019, 1.454, 17.877], [2.421, 5.161, 23.209], [10.337, 3.414, 22.096], [1.93, 4.824, 18.743], [7.674, 5.166, 23.196], [3.719, 6.914, 23.582], [5.084, 6.915, 22.106], [3.65, 1.489, 19.54], [3.717, 10.414, 23.587], [7.652, 2.254, 17.537], [8.271, 2.681, 14.227], [7.524, 6.998, 19.666], [8.92, 1.665, 21.614], [6.246, 0.148, 12.898], [0.952, 5.164, 21.813], [5.081, 10.415, 22.108], [0.555, 3.379, 18.166], [0.598, 6.77, 16.42], [7.119, 5.074, 18.001], [9.9, 5.166, 18.159], [3.666, 8.669, 21.626], [5.391, 9.284, 15.218], [7.68, 10.296, 19.26], [10.122, 10.452, 19.978], [4.546, 3.382, 19.781], [6.196, 8.666, 21.812], [5.085, 3.414, 22.105], [6.0, 3.39, 18.078], [10.031, 3.283, 19.896], [6.198, 1.663, 21.819], [9.078, 5.879, 15.159], [10.339, 6.915, 22.094], [6.129, 6.917, 18.05], [8.971, 6.918, 23.564], [6.528, 10.413, 23.63], [7.673, 8.666, 23.197], [8.924, 5.167, 21.611], [8.762, 8.662, 19.407], [1.274, 3.415, 23.632], [8.969, 10.418, 23.574], [3.67, 1.662, 21.625], [4.875, 6.969, 19.958], [0.788, 6.676, 18.449], [10.314, 0.544, 15.233], [7.675, 1.664, 23.202], [10.336, 10.418, 22.099], [3.718, 3.411, 23.581], [8.538, 1.576, 19.42], [8.885, 1.866, 15.912], [6.198, 5.166, 21.811], [6.529, 3.419, 23.627], [1.276, 6.912, 23.627], [1.993, 1.957, 18.44], [8.968, 3.417, 23.567], [3.897, 3.064, 15.084], [3.67, 5.161, 21.625], [0.968, 0.007, 18.412], [0.952, 1.666, 21.817], [6.53, 6.917, 23.625], [2.32, 10.3, 19.861], [7.528, 0.382, 15.465], [5.691, 6.656, 15.975], [8.031, 7.753, 17.342], [1.083, 8.955, 14.06], [9.262, 7.381, 16.036], [4.535, 9.199, 11.504], [4.675, 3.361, 13.275], [7.401, 3.296, 19.817], [6.769, 6.568, 12.141], [6.981, 9.721, 14.318], [10.291, 3.642, 12.46], [5.111, 7.503, 14.622], [10.484, 8.689, 18.085], [8.366, 3.208, 12.396], [2.5, 7.736, 12.191], [8.242, 10.132, 10.449], [9.839, 8.041, 11.565], [0.516, 5.056, 15.2], [4.9, 6.712, 12.384], [5.106, 8.708, 17.902], [3.933, 1.282, 11.925], [4.37, 10.445, 16.698], [7.434, 4.95, 12.37], [3.595, 5.448, 19.501]]}, "structure_after_r2SCAN": {"cell_angstrom": [10.5, 10.5, 29.0], "elements": "O O Si O Si O Si O O O O Si O Si O O Si O O O O O O Si O O O O Si O O O Si Si Si O O Si O O Si O Si O O Si Si O O Si O Si Si O Si Si O O O O O O O O O O O Si O O Si Si O O Hf Hf O O O Hf Hf O O O O Hf Hf O Hf O Hf Hf O O O O O O O Hf Hf O O O O O O O O O Hf Hf O O O Hf Hf O O Hf O Hf O O O O Hf O Hf Hf O Hf Hf O O O O O Hf O Hf O O O O O O O Ti O O O Ti Ti O Ti O Sn O O O Sn O O O Ti O Ti", "tags": "000011001110110101010000001100001000010110110011101011110100011001001010111221221112122122212111212211112111122112121222212221112221122212121221111111111111111111111111", "positions_angstrom": [[2.664, 7.051, 7.584], [5.564, 3.476, 8.056], [6.219, 0.589, 7.086], [2.446, 10.055, 8.996], [10.225, 9.654, 14.157], [5.891, 0.63, 10.323], [6.163, 3.412, 6.555], [1.375, 8.033, 5.551], [1.103, 6.1, 13.576], [7.215, 6.89, 10.393], [2.506, 6.986, 19.033], [8.824, 4.387, 7.373], [2.847, 9.678, 17.308], [5.153, 0.151, 11.684], [7.292, 1.156, 8.198], [0.864, 5.531, 11.004], [5.41, 6.345, 6.062], [4.011, 7.107, 9.936], [6.736, 7.254, 5.752], [0.256, 10.12, 10.259], [0.376, 8.959, 7.803], [8.032, 5.595, 8.053], [9.531, 3.603, 8.613], [0.558, 3.048, 8.635], [3.46, 4.846, 8.634], [6.916, 9.828, 6.351], [5.303, 3.351, 16.065], [10.251, 3.263, 15.998], [0.179, 8.973, 6.204], [4.008, 6.889, 5.368], [3.392, 2.081, 8.656], [5.607, 4.732, 5.738], [1.032, 3.983, 11.465], [7.649, 8.38, 6.543], [3.836, 6.4, 8.511], [9.908, 4.815, 6.233], [5.872, 1.86, 6.089], [9.582, 9.601, 11.231], [5.21, 6.528, 7.66], [1.403, 7.824, 9.872], [3.921, 2.874, 11.889], [7.77, 8.082, 8.153], [3.961, 7.659, 11.442], [9.684, 6.655, 9.414], [9.162, 8.438, 5.906], [3.307, 0.58, 8.033], [8.135, 6.82, 9.057], [9.019, 8.63, 14.619], [2.44, 3.547, 12.123], [0.934, 4.253, 6.127], [9.649, 10.257, 12.716], [4.21, 3.451, 8.919], [7.418, 0.89, 9.861], [3.253, 7.35, 14.637], [1.104, 9.25, 9.195], [1.96, 7.456, 13.673], [0.987, 2.714, 5.506], [4.564, 3.448, 10.514], [1.383, 4.032, 7.656], [1.86, 5.415, 5.494], [4.829, 0.07, 7.782], [1.007, 3.02, 10.156], [8.05, 2.17, 10.663], [2.594, 0.757, 6.578], [7.766, 3.491, 6.574], [4.598, 5.149, 17.897], [0.278, 0.039, 5.698], [2.464, 6.873, 5.964], [2.223, 3.928, 15.305], [0.528, 1.597, 7.887], [0.247, 6.953, 10.568], [1.073, 1.298, 6.357], [6.879, 7.666, 13.467], [4.839, 1.176, 17.685], [8.435, 4.916, 19.334], [2.381, 8.482, 22.982], [0.911, 8.485, 21.588], [3.78, 0.881, 15.246], [8.881, 8.493, 21.381], [2.383, 1.48, 22.981], [3.746, 8.635, 19.221], [4.818, 10.248, 19.833], [10.058, 6.754, 19.779], [1.235, 10.233, 23.402], [9.982, 1.301, 17.7], [2.382, 4.978, 22.979], [10.299, 3.231, 21.866], [1.896, 4.641, 18.546], [7.636, 4.984, 22.966], [3.68, 6.731, 23.352], [5.045, 6.733, 21.876], [3.606, 1.303, 19.32], [3.679, 10.231, 23.357], [7.621, 2.092, 17.374], [8.232, 2.407, 14.088], [7.501, 6.823, 19.454], [8.882, 1.483, 21.384], [6.278, 0.104, 12.86], [0.914, 4.981, 21.583], [5.043, 10.232, 21.878], [0.536, 3.21, 17.941], [0.56, 6.564, 16.191], [7.104, 4.898, 17.79], [9.872, 4.995, 17.922], [3.628, 8.486, 21.396], [5.385, 9.124, 15.054], [7.652, 10.116, 19.045], [10.089, 10.267, 19.747], [4.499, 3.204, 19.575], [6.157, 8.484, 21.582], [5.046, 3.232, 21.875], [5.964, 3.235, 17.918], [10.006, 3.122, 19.671], [6.159, 1.481, 21.589], [9.049, 5.686, 14.893], [10.3, 6.733, 21.864], [6.105, 6.722, 17.879], [8.932, 6.736, 23.334], [6.489, 10.23, 23.4], [7.634, 8.484, 22.967], [8.885, 4.984, 21.381], [8.742, 8.491, 19.184], [1.235, 3.233, 23.402], [8.93, 10.235, 23.344], [3.631, 1.479, 21.395], [4.848, 6.786, 19.731], [0.766, 6.497, 18.226], [10.346, 0.344, 15.211], [7.637, 1.481, 22.972], [10.297, 10.235, 21.869], [3.679, 3.228, 23.351], [8.501, 1.399, 19.233], [8.864, 1.674, 15.813], [6.159, 4.984, 21.581], [6.49, 3.236, 23.397], [1.238, 6.73, 23.397], [1.965, 1.777, 18.2], [8.93, 3.234, 23.337], [3.859, 2.862, 14.974], [3.631, 4.978, 21.395], [0.937, -0.165, 18.191], [0.913, 1.484, 21.587], [6.491, 6.734, 23.395], [2.265, 10.123, 19.654], [7.53, 0.152, 15.449], [5.713, 6.449, 15.784], [8.013, 7.565, 17.133], [1.079, 8.786, 14.011], [9.226, 7.165, 15.83], [4.579, 9.146, 11.503], [4.71, 3.276, 13.223], [7.362, 3.133, 19.629], [6.778, 6.449, 12.091], [6.993, 9.577, 14.223], [10.323, 3.635, 12.498], [5.09, 7.342, 14.495], [10.475, 8.505, 17.85], [8.399, 3.117, 12.346], [2.528, 7.685, 12.154], [8.24, 10.057, 10.42], [9.86, 7.986, 11.524], [0.474, 4.851, 14.971], [4.898, 6.624, 12.351], [5.091, 8.514, 17.681], [3.931, 1.224, 11.866], [4.39, 10.259, 16.528], [7.427, 4.82, 12.272], [3.558, 5.263, 19.295]]}, "run_times": ["melt and quench of 2 cells with the learned potential PET-MAD, 64 runs (168 atoms): 2,200 to 5,316 s each on 4 vCPUs (AMD EPYC, Intel Xeon).", "r²SCAN relaxation, 128 runs (168 atoms): 105 to 1,274 s each on 16 vCPUs (AMD EPYC, Intel Xeon).", "HSE06 single point, 4 runs (168 atoms): 670 to 1,073 s each on 16 vCPUs (AMD EPYC, Intel Xeon)."]}